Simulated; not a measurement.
{"formula": "La6RhIr3", "space_group": "P2_1/m", "property": "plasma frequency and Fermi velocity", "method": {"name": "r²SCAN", "program": "The DFT code and BoltzTraP2 26.3.1", "known_error": "In our tests on 28 metals, its plasma frequencies missed the measured ones by 13% in the median and were mostly too high, most of all in the magnets Fe and FeSn, at 1.7 and 2.6 times the measured."}, "notes": ["BoltzTraP2 interpolated the bands from 15158 irreducible k-points. The sums over the Fermi surface are at 300 K, without spin–orbit coupling. The plasma frequency is Drude's, unscreened. All electrons are taken to have one mean free path λ, which isn't calculated. Correlations that make electrons heavier are left out."], "values": {"plasma_frequency_eV": 1.78, "rms_fermi_velocity_1e5_m_per_s": 2.62, "resistivity_times_mean_free_path_1e-16_ohm_m2": 43.4, "lowest_plasma_frequency_eV": 1.64, "highest_plasma_frequency_eV": 1.92, "resistivity_times_mean_free_path_along_best_axis_1e-16_ohm_m2": 38.5, "resistivity_times_mean_free_path_along_worst_axis_1e-16_ohm_m2": 49.2}, "structure": {"cell": {"a": 11.949, "b": 4.213, "c": 12.159, "beta": 110.02}, "sites": [["La", "2e", 0.0491, 0.25, 0.3981], ["La", "2e", 0.1008, 0.25, 0.9401], ["La", "2e", 0.3976, 0.25, 0.5543], ["La", "2e", 0.5731, 0.25, 0.9021], ["La", "2e", 0.7173, 0.25, 0.2409], ["La", "2e", 0.7606, 0.25, 0.7263], ["Rh", "2e", 0.4532, 0.25, 0.3134], ["Ir", "2e", 0.0646, 0.25, 0.1691], ["Ir", "2e", 0.3402, 0.25, 0.9211], ["Ir", "2e", 0.7983, 0.25, 0.4942]], "relaxed_in": "r²SCAN", "starting_structure": "a calculated one from the Alexandria database"}, "ground_state": {"method": "r²SCAN", "program": "dft", "energy_above_hull_meV_per_atom": 21, "magnetic_order": "none"}, "notes_on_the_results": {"notes": ["The plasma frequency is 1.92 eV at 9° from c, 1.77 along b and 1.64 at 9° from the normal to the bc plane, with a root mean square of 1.78. On their own k-mesh, these sums have 0.51 states per eV and atom at the Fermi level.", "The resistivity times λ is 38.5 × 10⁻¹⁶ Ω m² at 6° from c, 43.8 along b and 49.2 at 6° from the normal to the bc plane, with a harmonic mean of 43.4."]}, "run_times": {"this_property": ["r²SCAN single point with band energies, 43 runs (20 atoms, 84 k-points): from 47 s (bands at 44 k-points) to 5.3 min (bands at 664 k-points) on 16 vCPUs, summing to 1.8 h.", "BoltzTraP2, band interpolation and Boltzmann transport, 5 runs (20 atoms, 8 bands): from 2 s (44 irreducible k-points) to 26 s (1,992 irreducible k-points) on 4 vCPUs (AMD EPYC), summing to 36 s.", "BoltzTraP2, band interpolation and Boltzmann transport, 2 runs (20 atoms, 8 bands): 84 s (5,392 irreducible k-points) and 11 min (15,158 irreducible k-points) on 32 vCPUs.", "Together these used 36 vCPU-hours."]}}